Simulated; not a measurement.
{"material": "amorphous Ti₀.₆Ca₀.₄O₁.₁₆N₀.₂₉ on GaN", "family": "amorphous insulators on GaN and silicon carbide", "design": {"channel": "GaN", "host": "Ti", "guest": "Ca", "share": 0.4, "nitrogen": 0.2}, "what": "one cell of amorphous Ti₀.₆Ca₀.₄O₁.₁₆N₀.₂₉", "formula": "Ca18Ti27N14O51", "method": "Quenched from the melt with the learned potential PET-MAD, which also gave the vibrations, and relaxed with its cell in r²SCAN (our DFT code). The gap with vibrations is from one snapshot, so its difference from the gap at rest is noisy. A gap is at Γ. It passes over one filled level for every 20 anions, and up to as many empty ones that are spread over fewer than ten atoms. The optical permittivity is from r²SCAN in VASP.", "check_against_measurements": {"summary": "Barriers for holes were compared with 18 photoemission values from three groups, mostly of simple oxides on GaN. A change of insulator within one group's values was 0.63 eV off, against 1.03 eV for predicting no change, but among the metal oxides alone it was hardly better than predicting no change. Barriers for electrons failed the same check (1.6 eV off, no better than no change), and oxynitrides, the interface's own dipole and the other properties are unchecked.", "properties": {"barrier for holes": {"bar": "missed, with an error in a change of 0.63 eV, where 0.5 was allowed and predicting no change gives 1.03", "least_change_taken_as_resolved": "0.65 eV"}}, "failed": {"barrier for electrons": "an error in a change of 1.63 eV, against a bar of 0.50 and 1.60 for predicting no change"}}, "known_limit": "Against 12 measured cases on GaN and SiC, ten of this method's conduction edges were within about 0.8 eV, as often high as low. MgO's was about 3 eV too low, and that of an oxide of Al and Ti 1.5 eV too high. So a change in the barrier for electrons between insulators was no better than predicting none.", "caveats": ["By our own rule, a cell is partly crystallised if its cations' strongest Bragg peak is over half a perfect crystal's. Glassy ones have 0.15 to 0.4 of it, and some lie between.", "The hybrid's gaps of these glasses can miss those of real films by about 2 eV either way. Silica's is 9.9 eV against a measured 8.9 (Afanas'ev and Stesmans, 2000), and MgO's barriers on GaN are 2.3 eV for holes and 0.1 for electrons, against a measured 1.2 and 2.8 (Supardan and colleagues, 2019)."], "quench_ps": 14.4, "partly_crystallised": false, "density_g_cm3": 3.351, "optical_permittivity_zz": 4.575, "gap_ev": {"r2scan": 2.738, "hse06": 3.717, "dielectric_dependent_pbe0": 4.211, "dielectric_dependent_pbe0_with_vibrations": 4.004}, "cations": {"Ca": {"anions_around": 5.889, "median_bond_angstrom": 2.398}, "Ti": {"anions_around": 5.0, "median_bond_angstrom": 1.921}}, "largest_force_left_ev_angstrom": 0.064, "structure_from_learned_potential": {"lattice_angstrom": [[11.479, 0.0, 0.0], [0.0, 11.479, 0.0], [0.0, 0.0, 11.479]], "sites_fractional": [["O", 0.1627, 0.1664, 0.8806], ["Ti", 0.2536, 0.8268, 0.8799], ["O", 0.3003, 0.5141, 0.0808], ["N", 0.936, 0.2381, 0.522], ["N", 0.0619, 0.72, 0.5037], ["Ti", 0.1671, 0.5862, 0.5242], ["Ti", 0.6668, 0.4691, 0.0169], ["Ti", 0.4345, 0.7511, 0.4488], ["Ti", 0.9563, 0.6517, 0.3974], ["O", 0.6142, 0.9458, 0.7654], ["Ti", 0.2406, 0.3807, 0.0115], ["O", 0.5041, 0.2237, 0.4657], ["N", 0.8749, 0.8868, 0.1184], ["O", 0.3525, 0.3442, 0.2583], ["O", 0.3098, 0.1133, 0.3517], ["Ti", 0.2941, 0.9575, 0.3547], ["Ca", 0.7184, 0.1742, 0.8609], ["O", 0.0582, 0.0603, 0.145], ["Ti", 0.7843, 0.4278, 0.3176], ["O", 0.2862, 0.8773, 0.2162], ["Ca", 0.2278, 0.8788, 0.6136], ["Ca", 0.8661, 0.6663, 0.086], ["Ca", 0.9577, 0.3482, 0.1002], ["O", 0.23, 0.0895, 0.6473], ["N", 0.8385, 0.7797, 0.438], ["N", 0.4147, 0.778, 0.0032], ["O", 0.8091, 0.5035, 0.6746], ["Ca", 0.6821, 0.5601, 0.5286], ["N", 0.1584, 0.273, 0.1062], ["O", 0.3085, 0.1045, 0.1183], ["Ti", 0.279, 0.1852, 0.7588], ["Ca", 0.2734, 0.53, 0.2776], ["O", 0.8554, 0.5232, 0.4249], ["O", 0.8174, 0.1319, 0.1666], ["O", 0.4629, 0.0009, 0.9466], ["Ti", 0.4686, 0.9979, 0.7887], ["N", 0.9571, 0.9808, 0.5893], ["Ca", 0.1065, 0.1177, 0.5017], ["N", 0.5431, 0.42, 0.6043], ["O", 0.7675, 0.4421, 0.1401], ["Ca", 0.3371, 0.3167, 0.5039], ["O", 0.2076, 0.5652, 0.6838], ["O", 0.1532, 0.9336, 0.4268], ["O", 0.2974, 0.5042, 0.4707], ["Ti", 0.8835, 0.3513, 0.6428], ["Ti", 0.8165, 0.8506, 0.2843], ["Ca", 0.6161, 0.8614, 0.9609], ["Ca", 0.5415, 0.3328, 0.297], ["N", 0.4404, 0.1581, 0.7655], ["O", 0.7068, 0.9716, 0.3001], ["O", 0.7143, 0.0304, 0.0006], ["Ti", 0.6221, 0.2925, 0.5545], ["O", 0.8993, 0.2242, 0.9579], ["Ca", 0.4859, 0.3689, 0.7998], ["Ti", 0.9801, 0.8756, 0.4737], ["N", 0.5449, 0.562, 0.079], ["O", 0.3628, 0.8742, 0.7636], ["O", 0.0878, 0.529, 0.3721], ["Ti", 0.8474, 0.6097, 0.791], ["O", 0.6321, 0.5222, 0.3193], ["O", 0.355, 0.3093, 0.9383], ["O", 0.9656, 0.7158, 0.2526], ["O", 0.1371, 0.84, 0.7818], ["Ti", 0.9023, 0.0315, 0.0675], ["Ca", 0.5517, 0.0524, 0.4011], ["O", 0.7221, 0.0625, 0.5247], ["N", 0.1518, 0.2803, 0.3801], ["O", 0.9419, 0.9561, 0.3354], ["O", 0.443, 0.6762, 0.3013], ["O", 0.2294, 0.9387, 0.9937], ["Ti", 0.0727, 0.5978, 0.9256], ["O", 0.9997, 0.5395, 0.7859], ["Ca", 0.8412, 0.1481, 0.353], ["Ti", 0.1686, 0.1003, 0.0379], ["O", 0.5362, 0.9395, 0.1436], ["O", 0.9253, 0.3404, 0.2925], ["Ti", 0.3864, 0.913, 0.0849], ["O", 0.0564, 0.4452, 0.5738], ["O", 0.2186, 0.6755, 0.9352], ["O", 0.6164, 0.3328, 0.9503], ["Ti", 0.9887, 0.1638, 0.8501], ["Ti", 0.5806, 0.6358, 0.223], ["O", 0.0064, 0.0198, 0.9345], ["N", 0.4182, 0.91, 0.4456], ["Ca", 0.0787, 0.8726, 0.2016], ["O", 0.8711, 0.0833, 0.7718], ["Ti", 0.3985, 0.6137, 0.9883], ["O", 0.5538, 0.7118, 0.5469], ["O", 0.7537, 0.568, 0.9222], ["O", 0.0025, 0.3011, 0.7489], ["O", 0.7065, 0.732, 0.2058], ["O", 0.2593, 0.3322, 0.6935], ["Ti", 0.0298, 0.3698, 0.418], ["Ca", 0.9497, 0.8827, 0.7935], ["Ti", 0.8465, 0.1142, 0.6074], ["Ca", 0.4074, 0.5839, 0.6504], ["O", 0.5772, 0.1666, 0.1985], ["Ca", 0.7019, 0.8576, 0.5992], ["O", 0.1547, 0.44, 0.8906], ["Ti", 0.6694, 0.0473, 0.1574], ["O", 0.9521, 0.7071, 0.9111], ["O", 0.0198, 0.5366, 0.057], ["O", 0.3041, 0.7134, 0.5304], ["Ti", 0.2447, 0.2325, 0.2479], ["Ca", 0.4685, 0.1825, 0.0247], ["O", 0.4366, 0.5596, 0.848], ["N", 0.7123, 0.3262, 0.412], ["Ti", 0.1255, 0.4345, 0.7267], ["N", 0.7554, 0.2611, 0.6733], ["O", 0.8032, 0.7459, 0.7296]]}, "structure_after_r2scan": {"lattice_angstrom": [[11.305, -0.073, 0.247], [-0.073, 11.268, -0.094], [0.247, -0.094, 11.777]], "sites_fractional": [["O", 0.166, 0.1637, 0.871], ["Ti", 0.2547, 0.8296, 0.8744], ["O", 0.2921, 0.5241, 0.0789], ["N", 0.9343, 0.2371, 0.5197], ["N", 0.0605, 0.7138, 0.501], ["Ti", 0.1692, 0.5834, 0.5213], ["Ti", 0.6673, 0.4657, 0.0236], ["Ti", 0.4381, 0.7484, 0.4523], ["Ti", 0.958, 0.6449, 0.3946], ["O", 0.6268, 0.9627, 0.7751], ["Ti", 0.2373, 0.3869, 0.0066], ["O", 0.491, 0.2251, 0.4788], ["N", 0.8769, 0.8797, 0.1261], ["O", 0.3578, 0.3329, 0.2243], ["O", 0.3011, 0.1118, 0.345], ["Ti", 0.2965, 0.9525, 0.349], ["Ca", 0.7168, 0.1648, 0.8651], ["O", 0.0557, 0.0592, 0.1407], ["Ti", 0.7774, 0.4206, 0.3224], ["O", 0.2885, 0.8756, 0.21], ["Ca", 0.2409, 0.892, 0.6113], ["Ca", 0.865, 0.6649, 0.0895], ["Ca", 0.9473, 0.3408, 0.103], ["O", 0.2317, 0.1128, 0.6231], ["N", 0.836, 0.774, 0.4402], ["N", 0.4177, 0.7858, 0.9901], ["O", 0.8119, 0.5066, 0.6757], ["Ca", 0.6903, 0.5672, 0.536], ["N", 0.1529, 0.2722, 0.0967], ["O", 0.3012, 0.1012, 0.1171], ["Ti", 0.2803, 0.1895, 0.7484], ["Ca", 0.2756, 0.5206, 0.2745], ["O", 0.8549, 0.5136, 0.4278], ["O", 0.8205, 0.1343, 0.1669], ["O", 0.4693, 0.0261, 0.9536], ["Ti", 0.4753, 0.0098, 0.7988], ["N", 0.9532, 0.9755, 0.5891], ["Ca", 0.1031, 0.1116, 0.4842], ["N", 0.5524, 0.4248, 0.6125], ["O", 0.7646, 0.4449, 0.1437], ["Ca", 0.3122, 0.2993, 0.5086], ["O", 0.2044, 0.5717, 0.679], ["O", 0.1565, 0.9248, 0.4276], ["O", 0.301, 0.4948, 0.464], ["Ti", 0.8859, 0.354, 0.647], ["Ti", 0.8188, 0.8462, 0.2907], ["Ca", 0.6224, 0.865, 0.9547], ["Ca", 0.5274, 0.3301, 0.3185], ["N", 0.4428, 0.1621, 0.7515], ["O", 0.7069, 0.9721, 0.3012], ["O", 0.7277, 0.0255, 0.0067], ["Ti", 0.6169, 0.2903, 0.5624], ["O", 0.8946, 0.2368, 0.9488], ["Ca", 0.4945, 0.3702, 0.8063], ["Ti", 0.9804, 0.8702, 0.4742], ["N", 0.5434, 0.5645, 0.0827], ["O", 0.3704, 0.8876, 0.7619], ["O", 0.0898, 0.5266, 0.3708], ["Ti", 0.8455, 0.6117, 0.7963], ["O", 0.6255, 0.514, 0.3258], ["O", 0.3578, 0.313, 0.9414], ["O", 0.9661, 0.7122, 0.2543], ["O", 0.1432, 0.8483, 0.7762], ["Ti", 0.8996, 0.0244, 0.0683], ["Ca", 0.5563, 0.0548, 0.4121], ["O", 0.7193, 0.0587, 0.5293], ["N", 0.148, 0.2808, 0.3669], ["O", 0.9465, 0.9549, 0.3399], ["O", 0.4416, 0.6732, 0.3066], ["O", 0.2282, 0.9384, 0.9901], ["Ti", 0.0701, 0.5957, 0.9226], ["O", 0.9966, 0.5341, 0.7878], ["Ca", 0.8407, 0.1428, 0.3516], ["Ti", 0.1636, 0.1012, 0.0295], ["O", 0.5383, 0.9353, 0.1369], ["O", 0.921, 0.3354, 0.2928], ["Ti", 0.3873, 0.9203, 0.0784], ["O", 0.0643, 0.4395, 0.571], ["O", 0.2155, 0.6794, 0.9294], ["O", 0.6155, 0.3275, 0.9576], ["Ti", 0.9886, 0.1685, 0.8472], ["Ti", 0.5804, 0.6285, 0.2292], ["O", 0.0041, 0.0237, 0.9352], ["N", 0.4174, 0.9092, 0.4424], ["Ca", 0.0805, 0.8708, 0.1955], ["O", 0.8761, 0.0844, 0.7697], ["Ti", 0.4021, 0.6183, 0.988], ["O", 0.5556, 0.7161, 0.5498], ["O", 0.7519, 0.5644, 0.925], ["O", 0.0073, 0.2982, 0.7413], ["O", 0.7081, 0.7267, 0.2207], ["O", 0.2722, 0.3442, 0.6985], ["Ti", 0.0238, 0.3672, 0.4157], ["Ca", 0.9521, 0.8856, 0.7904], ["Ti", 0.8444, 0.1144, 0.6073], ["Ca", 0.4065, 0.5801, 0.6536], ["O", 0.5772, 0.1651, 0.2124], ["Ca", 0.703, 0.8607, 0.6086], ["O", 0.158, 0.4418, 0.8841], ["Ti", 0.6691, 0.0446, 0.1629], ["O", 0.9489, 0.708, 0.9091], ["O", 0.0153, 0.5333, 0.0515], ["O", 0.3052, 0.7119, 0.535], ["Ti", 0.2394, 0.2263, 0.2332], ["Ca", 0.4658, 0.2067, 0.054], ["O", 0.44, 0.5627, 0.8495], ["N", 0.7057, 0.315, 0.4144], ["Ti", 0.1276, 0.4366, 0.7248], ["N", 0.755, 0.2608, 0.677], ["O", 0.7973, 0.7491, 0.7394]]}, "run_times": ["r²SCAN and HSE06 on the channel's crystal in our DFT code (4 atoms): 11 s on 16 vCPUs (Intel Xeon).", "melt, quench and vibrations of the glass with PET-MAD, 6 runs (110 atoms): 2,108 to 2,234 s each on 4 vCPUs (AMD EPYC).", "r²SCAN relaxation of the glass in our DFT code, 6 runs (110 atoms): 172 to 1,082 s each on 16 vCPUs (AMD EPYC, Intel Xeon).", "levels of the glass in our DFT code, once with HSE06 and twice with dielectric-dependent PBE0, 6 runs (110 atoms): 370 to 773 s each on 16 vCPUs (AMD EPYC, Intel Xeon).", "melt and quench of the insulator on the channel with PET-MAD, 10 runs (291 atoms): 683 to 1,849 s each on 16 vCPUs (AMD EPYC, Intel Xeon).", "r²SCAN relaxation of the stack in our DFT code, 10 runs (381 atoms): 472 to 1,217 s each on 16 vCPUs (AMD EPYC, Intel Xeon)."]}